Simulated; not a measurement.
{"formula": "Cs2NbCl2F4", "space_group": "C2/m", "property": "effective masses", "method": {"name": "r²SCAN+rVV10 without spin–orbit coupling or phonons, as the bare bands' conductivity masses, averaged over each edge's carriers at 300 K", "program": "The DFT code and BoltzTraP2 26.3.1"}, "notes": ["A carrier's mass is the harmonic mean over directions.", "The distance to the next band is the least at one k-point, among the states within 0.1 eV of the edge.", "A density-of-states mass is that of one band with both spins which would hold as many carriers.", "The moments are held in their order, which a real crystal may have lost at 300 K. Another order, even of nearly the same energy, can halve or double a heavy mass.", "Values are capped at 50 mₑ. A heavier mass is only rough, and the interpolation's noise can make it far too light.", "Coordinates of k are in the reciprocal axes of the conventional cell.", "The remaining notes are on the crystal's structure and ground state.", "Without a U, the gap in r²SCAN+rVV10 of a compound with moments on an open d shell can be several times too narrow.", "r²SCAN+rVV10 can choose the wrong magnetic order, or give one to a crystal that really has none."], "caution": "Some of these results are doubtful; see the notes after them.", "values": {"electron_mass_mₑ": 15, "electron_masses_by_direction_mₑ": {"at 4° from a": 6.5, "along b": 24, "at 4° from the normal to the ab plane": "over 50"}, "electron_density_of_states_mass_mₑ": 8.0, "effective_density_of_conduction_states_at_300_K_per_cm3": 5.6e+20, "conduction_bottom_at": "Γ", "distance_to_the_next_conduction_band_of_its_spin_eV": 0.5, "distance_to_the_conduction_bottom_of_the_other_spin_eV": 0.41, "hole_mass_mₑ": 24, "hole_masses_by_direction_mₑ": {"normal to the bc plane": 14, "along c": 36, "along b": 47}, "hole_density_of_states_mass_mₑ": 11, "effective_density_of_valence_states_at_300_K_per_cm3": 8.6e+20, "valence_top_at": "zone-boundary point k = (1, 0, −0.5)", "distance_to_the_next_valence_band_of_its_spin_eV": "over 3", "distance_to_the_valence_top_of_the_other_spin_eV": "over 3"}, "structure": {"cell": {"a": 12.262, "b": 6.675, "c": 5.136, "beta": 93.32}, "sites": [["Cs", "4i", 0.3597, 0, 0.309], ["Nb", "2a", 0, 0, 0], ["Cl", "4i", 0.1747, 0, 0.7844], ["F", "8j", 0.0569, 0.2207, 0.2217]], "relaxed_in": "r²SCAN+rVV10", "starting_structure": "a calculated one from the Alexandria database"}, "ground_state": {"method": "r²SCAN+rVV10", "program": "dft", "energy_above_hull_meV_per_atom": 35, "magnetic_order": "ferromagnetic", "kind_of_order_is_decided_in_this_method": false}, "notes_on_the_results": {"notes": ["Electrons, whose edge lies at Γ: 6.51 mₑ at 4° from a, 23.5 along b and 99 at 4° from the normal to the ab plane, with a harmonic mean of 14.5. Their density-of-states mass, that of one band with both spins which would hold as many carriers as all their valleys do, is 7.97 mₑ. At the edge's own wavevector, the next band of its spin lies 0.57 eV higher. Among the states within 0.1 eV of the edge, that vertical distance falls to about 0.50 eV. The other spin's edge lies about 0.41 eV higher.", "Holes, whose edge lies at the zone-boundary point k = (1, 0, −0.5): 13.5 mₑ normal to the bc plane, 35.9 along c and 46.9 along b, with a harmonic mean of 24.3. Their density-of-states mass, that of one band with both spins which would hold as many carriers as all their valleys do, is 10.6 mₑ. At the edge's own wavevector, the next band of its spin lies 3.67 eV lower. Among the states within 0.1 eV of the edge, that vertical distance falls to about 3.53 eV. The other spin's edge lies about 3.60 eV lower.", "The gap of these bands, 0.76 eV, is well under HSE06's, 2.13, so their edges may be other states than the real ones, or have other shapes.", "The remaining notes are on the crystal's structure and ground state.", "The magnetic order is undecided, since the lowest states are too close to rank with confidence."], "on_the_method": {"known_error": "We have no test on magnets or on bands as narrow as its electrons' and holes', whose masses depend strongly on the functional, and whose real carriers often hop as small polarons."}}, "run_times": {"this_property": ["r²SCAN+rVV10 single point with band energies, 4 runs (9 atoms, 192 k-points, spin-polarised): from 7 s (bands at 76 k-points) to 15 s (bands at 320 k-points) on 16 vCPUs (AMD EPYC), summing to 45 s.", "BoltzTraP2, band interpolation and Boltzmann transport (9 atoms, 3 bands, 237 irreducible k-points): 3 s on 4 vCPUs (Intel Xeon).", "Together these used 12 vCPU-minutes."]}}